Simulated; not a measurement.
{"title": "The resistivity that dilute F adds to NiAl", "method": "Plane-wave PAW DFT in our DFT code, at 570 eV with a Fermi–Dirac smearing of 0.1 eV. In a small cell of 64 sites, r²SCAN relaxed each defect from one or more shaken starts with no symmetry, and the lowest end was searched for lower electronic and magnetic states in each functional but LAK, which is run without spin, and only where r²SCAN finds no moment. A moment that gains under 0.01 eV is dropped. That form, and up to two within 0.2 eV of it, were then relaxed with their symmetry held in a large cell of 216 sites at the crystal's own lattice, which chose between them. The resistivity is that of a lone defect in the infinite metal, to all orders in the large cell's self-consistent potential (on 3×3×3 k-points), and is averaged over its equivalent sites and orientations. One at.% is one defect for each 100 of the crystal's atoms. At the Al site, a separate search in that small cell began with the guest in holes beside the empty site, or in the place of an unlike neighbour that had moved onto it. A few of its lowest new ends were further starts, and were ranked in the large cell too. One is taken if it's lower by about 0.02 eV or more. At the Al site, a lower form of another sort, with the guest well off that site or a host atom off its own, is given separately, as a pair. Its gain is from the final runs, while the energies of the next lowest ends are the relaxations', so the two can differ. PBEsol, RPBE and LAK take the same structure, scaled to their own volume of the crystal. It's the cold, dilute limit, with no phonons, clusters or Kondo effect, and with no spin–orbit coupling unless that is named.", "our tests": "In our r²SCAN tests on about ten symmetric defects in six good metals, a denser mesh or a smearing of 0.04 eV changed the resistivity by at most 2%, and a cell of half the size by at most 4% (or 5% for one very weak scatterer). On 28 impurities' places, about twice as many fresh starts of the same kinds found nothing lower by more than about 0.01 eV, but other kinds of start often did. The functionals' spread is no bound on the error. Every guest between the sites also had a separate search, which began with it in a host atom's place. That found a lower form for about one in twelve, all in compounds, and their records give that form or tell of it. About half of all the guests between the sites also had a wider search in VASP, which led to a form lower than ours for about 4% of them, so some of the rest probably have one too. Where H, B, C, N, O, F, P, S, Cl or Ar stands for a host atom, it was also searched from farther off that site. That found a lower form or pair at about one site in five, as their records say. Other guests had that search only in a few roomy hosts. About 600 of the searched sites also had a wider search in VASP, which led to a still lower form or pair at about 4% of them, so some of the rest probably have one too.", "lab check": "This method passed its lab check on elemental metals. The main method differed from the measured residual resistivities of 67 solutes and vacancies, in 12 elemental metals, by 30% on average, where our limit for passing is 35%. The 6 vacancies were off by a factor of 1.6 on average (5 too high), and the 12 solutes in cobalt by a factor of 1.6 on average (11 too low). The worst was a magnetic solute, too low by a factor of 4.9 in r²SCAN, but within a quarter in three other functionals. The main method differed from 6 less certain values, among them Ru's only two, by a factor of 2.3 on average. We found no measurement for Rh, Ir or a compound.", "host": {"formula": "NiAl", "structure": "CsCl type", "space group": "Pm-3m (221)", "a, b and c in r²SCAN, Å": [2.864, 2.864, 2.864]}, "defects": [{"defect": "F between the sites", "the added resistivity in the dilute limit, in µΩ·cm per at.%, as a mean over directions": {"r²SCAN": 8.48, "PBEsol": 8.05, "RPBE": 8.04, "LAK": 9.01}, "the methods' range, as % of their mean": 12, "that resistivity from the small cell, in r²SCAN": {"relaxed": 8.48}, "the relaxed defect, in r²SCAN": {"nearest atoms' distances from it, Å (and those of their sites in the perfect crystal)": ["2 Al at 1.78 (1.51)", "2 Ni at 2.08 (1.72)"], "largest move of a host atom, Å": 0.37, "swelling of the crystal at a fixed number of sites, Å³, from the stress": 15.2}, "search": {"starts": 5, "of which ended in this form": 5}}, {"defect": "F bound to a vacancy on the Ni site", "the added resistivity in the dilute limit, in µΩ·cm per at.%, as a mean over directions": {"r²SCAN": 10.7, "PBEsol": 10.2, "RPBE": 10.2, "LAK": 11.1}, "the methods' range, as % of their mean": 9, "that resistivity from the small cell, in r²SCAN": {"relaxed": 11.1, "with the host's atoms left on their sites": 9.08}, "the relaxed defect, in r²SCAN": {"nearest atoms' distances from it, Å (and those of their sites in the perfect crystal)": ["2 Al at 1.92 (1.92)"], "largest move of a host atom, Å": 0.21, "distance from the site's middle, Å": 0.75, "swelling of the crystal at a fixed number of sites, Å³, from the stress": 4.0, "Bader charge, e": -1.03, "host atoms' median Bader charges, e": {"Ni": -1.94, "Al": 1.94}}, "search": {"starts": 6, "of which ended in this form": 6}}, {"defect": "F bound to a vacancy on the Al site", "the added resistivity in the dilute limit, in µΩ·cm per at.%, as a mean over directions": {"r²SCAN": 11.0, "PBEsol": 10.7, "RPBE": 10.7, "LAK": 11.5}, "the methods' range, as % of their mean": 7, "that resistivity from the small cell, in r²SCAN": {"relaxed": 11.3, "with the host's atoms left on their sites": 11.0}, "the relaxed defect, in r²SCAN": {"nearest atoms' distances from it, Å (and those of their sites in the perfect crystal)": ["1 Al at 1.79 (1.75)"], "largest move of a host atom, Å": 0.22, "distance from the site's middle, Å": 1.12, "swelling of the crystal at a fixed number of sites, Å³, from the stress": 3.5, "Bader charge, e": -0.9, "host atoms' median Bader charges, e": {"Ni": -1.94, "Al": 1.94}}, "search": {"starts": 6, "of which ended in this form": 6}, "doubts": ["Some of these results are doubtful; see the notes after them."], "notes_on_the_results": {"doubts": ["In r²SCAN it's only metastable, since the same atoms are 0.63 eV lower as a pair: F at a vacancy of Ni, near Ni on the Al site."]}}], "lower pairs": [{"defect": "F at a vacancy of Ni, near Ni on the Al site", "the added resistivity in the dilute limit, in µΩ·cm per at.%, as a mean over directions": {"r²SCAN": 14.5, "PBEsol": 13.9, "RPBE": 13.9, "LAK": 15.1}, "the methods' range, as % of their mean": 8, "its energy less that of F bound to a vacancy on the Al site, which has the same atoms, eV": {"r²SCAN": -0.63, "PBEsol": -0.87, "RPBE": -0.65}, "that resistivity from the small cell, in r²SCAN": {"relaxed": 15.3}, "the relaxed defect, in r²SCAN": {"nearest atoms' distances from it, Å (and those of their sites in the perfect crystal)": ["2 Al at 1.92 (1.91)"], "largest move of a host atom, Å": 2.41, "distance from the site's middle, Å": 3.13, "its distance from the nearest site, which is Ni's, Å": 0.76, "host atoms that moved over 1 Å": ["Ni by 2.41 Å, to 0.07 Å from the nearest site, which is Al's"], "swelling of the crystal at a fixed number of sites, Å³, from the stress": 0.4, "Bader charge, e": -1.03, "host atoms' median Bader charges, e": {"Ni": -1.94, "Al": 1.94}}, "search": {"starts": 8, "of which ended in this form": 1, "next lowest ends, in r²SCAN": [{"eV higher, in the large cell": 0.01, "nearest atoms": {"Al": 2}, "shortest distance, Å": 1.91}, {"eV higher, in the large cell": 0.65, "nearest atoms": {"Al": 1}, "shortest distance, Å": 1.79}]}, "doubts": ["Some of these results are doubtful; see the notes after them."], "notes_on_the_results": {"doubts": ["In r²SCAN the pair is hardly bound, if at all, as its energy is +0.02 eV against two separate defects, F bound to a vacancy on the Ni site and Ni on the Al site.", "Another form lies within 0.04 eV, and may be the real one."]}}], "where it sits": {"about": "Each place's energy over the lowest one's, in eV, with any host atom that it replaces returned to the crystal. Vibrations are left out, and this doesn't say how much dissolves. Those of the lower pairs that have a displaced host atom are left out of all this, and can be the lowest near a bound. The energies depend on the host's chemical potentials, and are given at the two outer bounds, where one of its own point defects costs nothing. A compound that forms a second phase first can stop an eV or more short of either. A functional is left out if those defects lack it, or if in it they would form by themselves. A place that is lowest at both bounds is lowest at any composition, and otherwise these don't settle it.", "at the bound that is rich in Ni": {"between the sites": {"r²SCAN": 0.92, "PBEsol": 1.05, "RPBE": 0.96}, "bound to a vacancy on the Ni site": {"r²SCAN": 0.0, "PBEsol": 0.0, "RPBE": 0.0}, "bound to a vacancy on the Al site": {"r²SCAN": 0.66, "PBEsol": 0.89, "RPBE": 0.67}}, "at the bound that is rich in Al": {"between the sites": {"r²SCAN": 1.94, "PBEsol": 2.04, "RPBE": 1.87}, "bound to a vacancy on the Ni site": {"r²SCAN": 0.0, "PBEsol": 0.0, "RPBE": 0.0}, "bound to a vacancy on the Al site": {"r²SCAN": 2.71, "PBEsol": 2.88, "RPBE": 2.48}}, "halfway between those": {"between the sites": {"r²SCAN": 1.43, "PBEsol": 1.54, "RPBE": 1.42}, "bound to a vacancy on the Ni site": {"r²SCAN": 0.0, "PBEsol": 0.0, "RPBE": 0.0}, "bound to a vacancy on the Al site": {"r²SCAN": 1.68, "PBEsol": 1.88, "RPBE": 1.57}}}, "series": ["The resistivity of F between the sites in conductors for wiring", "The resistivity of foreign atoms between the sites of NiAl", "The resistivity of F in place of an atom in conductors for wiring", "The resistivity of foreign atoms on the Ni site of NiAl", "The resistivity of foreign atoms on the Al site of NiAl", "The resistivity of F paired with a vacancy or a displaced atom in conductors for wiring"], "structures, in r²SCAN": {"crystal": {"primitive vectors, Å": [[2.864, 0.0, 0.0], [0.0, 2.864, 0.0], [0.0, 0.0, 2.864]], "atoms, Å": ["Ni 0 0 0", "Al 1.432 1.432 1.432"], "supercell, in primitive vectors": [[3, 3, 3], [-3, 3, -3], [-3, -3, 3]]}, "F between the sites": {"place in the crystal, Å": [0.0, 0.949, 1.432], "nearest atoms, from there": ["F 0 0 0", "Al -1.67 0.616 0", "Al 1.67 0.616 0", "Ni 0 -1.194 -1.708", "Ni 0 -1.194 1.708", "Ni 0 2.102 -1.55", "Ni 0 2.102 1.55", "Al 1.441 -2.446 0", "Al -1.441 -2.446 0", "Al -1.411 0.488 2.875", "Al 1.411 0.488 2.875", "Al 1.411 0.488 -2.875", "Al -1.411 0.488 -2.875", "Ni 2.833 -0.963 -1.421", "Ni 2.833 -0.963 1.421", "Ni -2.833 -0.963 -1.421", "Ni -2.833 -0.963 1.421", "Al -1.42 3.384 0", "Al 1.42 3.384 0", "Ni 2.861 1.964 -1.494", "Ni -2.861 1.964 -1.494", "Ni -2.861 1.964 1.494", "Ni 2.861 1.964 1.494", "Al 1.477 -2.45 2.923", "Al 1.477 -2.45 -2.923", "Al -1.477 -2.45 2.923", "Al -1.477 -2.45 -2.923"]}, "F bound to a vacancy on the Ni site": {"place in the crystal, Å": [0.0, 0.0, 0.0], "nearest atoms, from there": ["F 0.53 0.53 0", "Al -1.409 -1.409 -1.412", "Al -1.409 -1.409 1.412", "Al 1.427 1.427 1.441", "Al 1.427 1.427 -1.441", "Al 1.435 -1.467 -1.446", "Al -1.467 1.435 1.446", "Al 1.435 -1.467 1.446", "Al -1.467 1.435 -1.446", "Ni -2.894 0.004 0", "Ni 0.004 -2.894 0", "Ni -0.011 -0.011 2.942", "Ni -0.011 -0.011 -2.942", "Ni 3.054 -0.078 0", "Ni -0.078 3.054 0", "Ni -0.01 2.829 -2.816", "Ni 2.829 -0.01 2.816", "Ni 2.829 -0.01 -2.816", "Ni -0.01 2.829 2.816", "Ni 2.835 2.835 0", "Ni 2.854 -2.84 0", "Ni -2.84 2.854 0", "Ni -2.848 -2.848 0", "Ni -0.01 -2.851 2.856", "Ni -0.01 -2.851 -2.856", "Ni -2.851 -0.01 2.856", "Ni -2.851 -0.01 -2.856"]}, "F bound to a vacancy on the Al site": {"place in the crystal, Å": [1.432, 1.432, 1.432], "nearest atoms, from there": ["F 0 1.118 0", "Ni 1.447 -1.389 -1.447", "Ni 1.447 -1.389 1.447", "Ni -1.447 -1.389 -1.447", "Ni -1.447 -1.389 1.447", "Ni 1.588 1.446 -1.588", "Ni -1.588 1.446 -1.588", "Ni -1.588 1.446 1.588", "Ni 1.588 1.446 1.588", "Al 0 -2.761 0", "Al 2.872 0.013 0", "Al -2.872 0.013 0", "Al 0 0.013 2.872", "Al 0 0.013 -2.872", "Al 0 2.908 0", "Al 0 -2.826 2.854", "Al 0 -2.826 -2.854", "Al 2.854 -2.826 0", "Al -2.854 -2.826 0", "Al 0 2.848 -2.891", "Al 2.891 2.848 0", "Al -2.891 2.848 0", "Al 0 2.848 2.891", "Al 2.903 -0.01 2.903", "Al 2.903 -0.01 -2.903", "Al -2.903 -0.01 2.903", "Al -2.903 -0.01 -2.903"]}, "F at a vacancy of Ni, near Ni on the Al site": {"place of the site that lost its atom, Å": [1.432, 1.432, 1.432], "nearest atoms, from there": ["Ni -0.04 -0.04 0.033", "Ni 1.428 1.428 -1.431", "Ni 1.433 1.433 1.442", "Ni 1.444 -1.425 -1.448", "Ni -1.425 1.444 -1.448", "Ni 1.485 -1.454 1.455", "Ni -1.454 1.485 1.455", "Ni -1.441 -1.441 -1.527", "Al -0.04 -0.04 2.74", "Al -2.753 0.016 0", "Al 0.016 -2.753 0", "Al 2.808 0.001 0.003", "Al 0.001 2.808 0.003", "Al 0.005 0.005 -2.823", "F -1.97 -1.97 1.427", "Al 2.861 2.861 0.001", "Al 0.003 2.867 -2.869", "Al 2.867 0.003 -2.869", "Al 2.874 -2.867 -0.006", "Al -2.867 2.874 -0.006", "Al -2.87 -2.87 -0.016", "Al 2.871 0.007 2.871", "Al 0.007 2.871 2.871", "Al 0.009 -2.869 -2.876", "Al -2.869 0.009 -2.876", "Al 0.041 -2.877 2.89", "Al -2.877 0.041 2.89", "Ni -1.416 -1.416 4.362", "Ni -1.352 -4.475 1.431", "Ni -4.475 -1.352 1.431", "Al -2.862 -2.862 2.878", "Ni -4.271 -4.271 1.435"]}}, "run_times": ["r²SCAN relaxation of the perfect crystal in our DFT code (2 atoms): 6 s on 8 vCPUs (AMD EPYC).", "r²SCAN relaxations from several starts, without symmetry, in our DFT code, 5 runs (64 to 65 atoms): 254 to 1,658 s each on 16 vCPUs (AMD EPYC).", "r²SCAN search for lower electronic states in our DFT code, 4 runs (64 to 65 atoms): 284 to 431 s each on 16 vCPUs (AMD EPYC, Intel Xeon).", "PBEsol stresses of the perfect crystal, for its volume, in our DFT code (2 atoms): 8 s on 8 vCPUs (AMD EPYC).", "PBEsol search for lower electronic states in our DFT code, 4 runs (64 to 65 atoms): 127 to 492 s each on 16 vCPUs (AMD EPYC, Intel Xeon).", "RPBE stresses of the perfect crystal, for its volume, in our DFT code (2 atoms): 9 s on 8 vCPUs (AMD EPYC).", "RPBE search for lower electronic states in our DFT code, 4 runs (64 to 65 atoms): 136 to 198 s each on 16 vCPUs (AMD EPYC).", "r²SCAN relaxation in our DFT code, 4 runs (216 to 217 atoms): 382 to 460 s each on 16 vCPUs (AMD EPYC).", "r²SCAN residual resistivity in our DFT code, 10 runs (64 to 217 atoms): 60 to 1,073 s each on 16 vCPUs (AMD EPYC, Intel Xeon).", "PBEsol residual resistivity in our DFT code, 4 runs (216 to 217 atoms): 309 to 468 s each on 16 vCPUs (AMD EPYC).", "RPBE residual resistivity in our DFT code, 4 runs (216 to 217 atoms): 244 to 431 s each on 16 vCPUs (AMD EPYC).", "LAK stresses of the perfect crystal, for its volume, in our DFT code (2 atoms): 10 s on 8 vCPUs (AMD EPYC).", "LAK residual resistivity in our DFT code, 4 runs (216 to 217 atoms): 347 to 1,235 s each on 16 vCPUs (AMD EPYC, Intel Xeon).", "r²SCAN single point on the perfect supercell in our DFT code, 2 runs (64 to 216 atoms): 8 to 15 s each on 16 vCPUs (AMD EPYC).", "PBEsol single point on the perfect supercell in our DFT code (216 atoms): 15 s on 16 vCPUs (AMD EPYC).", "RPBE single point on the perfect supercell in our DFT code (216 atoms): 14 s on 16 vCPUs (AMD EPYC).", "r²SCAN stresses of the perfect crystal, for its volume, in our DFT code (2 atoms): 9 s on 8 vCPUs (AMD EPYC).", "r²SCAN relaxation in our DFT code, in which at least one calculation stopped for want of memory: 618 s on 16 vCPUs (AMD EPYC).", "r²SCAN relaxation in our DFT code (216 atoms): 33 s on one H100."]}